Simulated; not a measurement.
{"reaction": "[MnF(H₂O)₅]²⁺ + F⁻ ⇌ [MnF₂(H₂O)₄]⁺ + H₂O", "what": "Binding of F⁻, to give Mn(III) with 2 × fluoride, at a net charge of +1", "ligand": {"name": "fluoride", "as_a_neutral_molecule": "HF", "SMILES_without_its_movable_protons,_and_with_its_donors_numbered": "[F-:1]"}, "about": "An equilibrium in water at 25 °C and infinite dilution, of the sort that decides what wet etches, cleans and polishes dissolve and keep in solution. A complex here has one central atom, and is given in its lowest form found, with whatever number of bound waters that has. Ions and ligands are crossed to fill series, so many of these species would really precipitate, polymerise or react further, or form too slowly to be seen, and none of that is considered.", "series": ["Binding of F⁻, to give M(III) with 2 × fluoride, at a net charge of +1", "Binding of L, with a charge of −1, to give Mn(III) with 2 × L, at a net charge of +1", "Binding of F⁻, to give Mn(III) with n × fluoride, at a net charge of +3 − n"], "method": {"solvent": "There are two models of the water, both inside a continuum. The fuller one gives each solute 12 explicit outer waters, beyond any that are bound to its centre. The other has no outer waters. The continuum has no hydrogen bonds, and hydrates small or highly charged ions too weakly, so without outer waters a reaction that neutralises charge is often too favourable by many powers of ten.", "structures": "The learned potential OrbMol-v2, with a cheap continuum and corrections from DFT, searched the number of bound waters, the donors, the protons' places, the shape and the conformation. The lowest forms were then relaxed in B3LYP-D4 by PySCF, in C-PCM water with SMD's radii, with def2-SVP on H to F, def2-TZVP on heavier atoms (less the main groups' f functions), and diffuse functions on N, chalcogens and halogens. They were ranked by their free energy in ωB97M-V, the main method, less 8 kJ/mol for each bound water, which is our estimate of its gain from outer waters. The lowest was given outer waters, as were any close second and any likely form with one or two more bound waters, which may last only among outer ones. The lowest of those was then taken, by that method and the potential's vibrations, or by DFT's own where those were in doubt. It's used in every method. The model with no outer waters uses the form from which that cluster was begun, which needn't be its own lowest. Except under its clusters, a species is described below as it is with no outer waters.", "outer_waters": "The learned potential searched about 250 arrangements of the outer waters on that form, and B3LYP-D4 relaxed the whole of the likeliest cluster in which the solute keeps its protons and ligands. Its vibrations are from one-sided differences of DFT's forces, less the potential's estimate of their anharmonic error. A solute X has the chemical potential of X(H₂O)₁₂, less that of (H₂O)₁₂ at a twelfth of the liquid's concentration. One minimum so stands for the liquid's many arrangements. Bound waters may come off as it relaxes, which leaves more than 12 outer ones, and those further ones are subtracted at water's own chemical potential. The solute's conformation isn't searched again among the waters, so it may keep an inner hydrogen bond that they would really open. A free ligand, or an ion with only water's ligands, usually has the mean of two or three independent searches. Any CCSD(T) value with outer waters is ωB97M-V's, plus what CCSD(T) changes in the reaction without them, in which each proton is for this counted as H₃O⁺ less H₂O. There is none if a species has another form among the waters.", "free_energies": "All methods share the terms for nuclear motion: a rigid rotor with B3LYP-D4's unscaled harmonic vibrations, from differences of its forces, with Grimme's free-rotor entropy for modes under about 100 cm⁻¹. Small imaginary wavenumbers, which waters' nearly free turns often give, count as real. The terms include the spin's multiplicity and the symmetry number, which for a complex and its clusters is that of its donors on the nearest ideal polyhedron, halved if it's chiral and its ligand isn't. A linear complex has the whole molecule's, if that is larger. Other forms, conformers and orbital degeneracy aren't counted. Solutes are at 1 mol/L, and water is the pure liquid.", "stand_ins": "So it searched again, with a closed-shell element standing in for the centre, for the forms of [MnF(H₂O)₅]²⁺, and for the forms of [MnF₂(H₂O)₄]⁺. DFT relaxed both results with the real element, and the second was taken if it was clearly lower or a new form.", "energies": "Final energies are single points by PySCF, in the def2-TZVPD basis with density fitting, in SMD's continuum of water at 25 °C, with SMD18's radii for Br and I and at least 2 Å for each metal. Elements past Kr have def2's scalar-relativistic core potentials, and there is no other relativity, no spin–orbit coupling and no counterpoise correction. The second continuum is C-PCM, with 1.2 times the van der Waals radii (1.32 Å for H, and at least 2.4 Å for metals) and no surface tensions. The values in a vacuum are on the same structures. There most ions with two or more negative charges don't bind their last electrons, which only the basis holds in. Open shells are unrestricted. Several fillings of the centre's open shell were tried where its levels lie close.", "water": "With outer waters, a water molecule's chemical potential is the step from (H₂O)₁₂ to (H₂O)₁₃, by the means of about 16 searches of each. Without them, it's that of one molecule in the continuum, at 55.34 mol/L.", "properties": "Charges, spins and Wiberg's bond orders are of ωB97M-V's orbitals in SMD, in intrinsic atomic orbitals that are built on the free atoms' Hartree–Fock orbitals. The frontier levels are that calculation's too, where the lowest empty one is often a diffuse state, and the dipole is about the centre of mass.", "tests": "Of 464 species that were searched again with twice the starts, 13 came out over 14 kJ/mol lower with outer waters, which is 2.5 powers of ten in a constant, and 13 as much higher. The largest fall was 25 kJ/mol. Of 925 searches of outer waters on ions that had several, 1 ended over 25 kJ/mol above their middle one, or the lower of two. Such a stray is left out, but wouldn't be noticed in a complex with a ligand, which nearly always has only one. In 189 reactions with no outer waters, ωB97M-V/def2-QZVPPD was 2.9 kJ/mol from the main method on average (4.2% of their free energies' mean size). In 189 reactions with no outer waters, ωB97M-V by Psi4 was 0.9 kJ/mol from the main method on average (1.3% of their free energies' mean size).", "runs": "The runs below include those on rival forms, whose warnings needn't apply to the forms that are used."}, "results": [{"model": "with 12 outer waters", "equation": "[MnF(H₂O)₅]²⁺ + F⁻ ⇌ [MnF₂(H₂O)₄]⁺ + H₂O", "known_error": "Against 553 binding constants that were measured, or follow from measured constants, ωB97M-V's values with 12 outer waters were 2.5 powers of ten off on average (50% of their mean size), with a mean error of +1.8. The other methods' average misses were: PBE0-D3(BJ) 3.3, r²SCAN-D4 2.9, CCSD(T) 2.5 (on 131). Between like-charged cases that differ only in the ion or the ligand, the 2741 changes were off by 67% of their measured mean size, and 92% of the 1754 of a power of ten or more had the right sign. Within one oxidation state, the 2708 changes were off by 67% of their measured mean size, and 92% of the 1736 of a power of ten or more had the right sign. The check of ωB97M-V, whose marks were 2 powers of ten, 50% and 85%, was missed. For the 270 with a ligand that we class, like this one, as binding by one donor, the mean error was +0.3, with a standard deviation of 1.9. For the 137 with this case's charges, the mean error was +1.3, with a standard deviation of 2.0. For the 4 with this ion, the mean error was −0.1. For the 44 with this ligand, the mean error was +0.1, with a standard deviation of 1.5.", "scatter": "Independent searches of one solute's outer waters scatter by about 6 kJ/mol, which here is a standard deviation of about 1.5 in the value.", "log₁₀ K of binding": {"ωB97M-V": 6.0, "PBE0-D3(BJ)": 5.2, "r²SCAN-D4": 6.0}, "agreement": "The 3 methods agree in sign, and span 0.8, or 13% of ωB97M-V's value. They share the structures and the model of the water, whose errors aren't in that spread."}, {"model": "with no outer waters", "equation": "[MnF(H₂O)₅]²⁺ + F⁻ ⇌ [MnF₂(H₂O)₄]⁺ + H₂O", "known_error": "Against 553 binding constants that were measured, or follow from measured constants, ωB97M-V's values with no outer waters were 9.3 powers of ten off on average (185% of their mean size), with a mean error of +9.3. The other methods' average misses were: PBE0-D3(BJ) 10.0, r²SCAN-D4 10.1, LC-ωPBE-D3(BJ) 10.4, CCSD(T) 9.1 (on 188). Between like-charged cases that differ only in the ion or the ligand, the 2741 changes were off by 121% of their measured mean size, and 93% of the 1754 of a power of ten or more had the right sign. Within one oxidation state, the 2708 changes were off by 120% of their measured mean size, and 93% of the 1736 of a power of ten or more had the right sign. The check of ωB97M-V, whose marks were 2 powers of ten, 50% and 85%, was missed. For the 270 with a ligand that we class, like this one, as binding by one donor, the mean error was +6.9, with a standard deviation of 5.1. For the 137 with this case's charges, the mean error was +7.7, with a standard deviation of 4.2. For the 4 with this ion, the mean error was +18.1. For the 44 with this ligand, the mean error was +14.4, with a standard deviation of 3.7.", "log₁₀ K of binding": {"ωB97M-V": 25.1, "PBE0-D3(BJ)": 25.1, "r²SCAN-D4": 26.6, "LC-ωPBE-D3(BJ)": 24.3}, "agreement": "The 4 methods agree in sign, and span 2.3, or 9% of ωB97M-V's value. They share the structures and the model of the water, whose errors aren't in that spread.", "in_another_continuum": {"ωB97M-V in C-PCM": 30.3}}], "free_energy's_parts_kJ_per_mol": {"ωB97M-V energy in a vacuum": -1122.0, "ωB97M-V SMD solvation": 984.3, "B3LYP-D4 nuclear motion, with spin and symmetry": -5.9, "total with no outer waters": -143.5, "ωB97M-V change to the model with outer waters": 109.4, "total with 12 outer waters": -34.1}, "species": [{"species": "[MnF(H₂O)₅]²⁺", "spin": "quintet", "spins_tried": ["quintet"], "ωB97M-V_⟨S²⟩": 6.027, "coordination_number": 6, "shape": "octahedral", "opposite_each_other": ["F and H₂O", "H₂O and H₂O", "H₂O and H₂O"], "bonds_to_the_centre": [{"donor": "F", "B3LYP-D4_lengths_Å": [1.76], "ωB97M-V_bond_orders": [0.66]}, {"donor": "H₂O", "B3LYP-D4_lengths_Å": [1.968, 2.068, 2.07, 2.137, 2.142], "ωB97M-V_bond_orders": [0.33, 0.26, 0.26, 0.21, 0.21]}], "ωB97M-V_charges_e": {"Mn": 1.78, "F": -0.57, "H₂O, on average": 0.16}, "ωB97M-V_spin_on_the_centre": 3.82, "most_positive_proton": {"on": "O", "ωB97M-V_charge_e": 0.462, "B3LYP-D4_bond_length_Å": 0.975}, "ωB97M-V_levels_eV": {"highest filled": -11.335, "lowest empty": -2.068}, "ωB97M-V_dipole_D": 9.74, "ωB97M-V_SMD_solvation_energy_kJ_per_mol": -983.5, "B3LYP-D4_zero_point_energy_kJ_per_mol": 331.4, "symmetry_number": 4, "searched": {"relaxations by the learned potential": 264, "constitutions ranked by DFT": 13, "forms that DFT began to relax": 14}, "its_clusters_with_outer_waters": [{"hydrogen_bonds_given_to_the_outer_waters": 10, "hydrogen_bonds_taken_from_them": 1, "ωB97M-V_charge_on_them_e": 0.8, "B3LYP-D4_bonds_to_the_centre_Å": {"F": [1.803], "H₂O": [1.953, 1.965, 2.013, 2.235, 2.241]}, "ωB97M-V_chemical_potential_less_that_with_no_outer_waters_kJ_per_mol": -55.5}]}, {"species": "F⁻", "spin": "singlet", "ωB97M-V_most_negative_donor's_charge_e": -1.0, "ωB97M-V_levels_eV": {"highest filled": -10.196, "lowest empty": 3.901}, "ωB97M-V_dipole_D": 0.0, "ωB97M-V_SMD_solvation_energy_kJ_per_mol": -358.7, "B3LYP-D4_zero_point_energy_kJ_per_mol": 0.0, "symmetry_number": 1, "its_clusters_with_outer_waters": [{"hydrogen_bonds_given_to_the_outer_waters": 0, "hydrogen_bonds_taken_from_them": 5, "ωB97M-V_charge_on_them_e": -0.36, "ωB97M-V_chemical_potential_less_that_with_no_outer_waters_kJ_per_mol": -73.5}, {"hydrogen_bonds_given_to_the_outer_waters": 0, "hydrogen_bonds_taken_from_them": 4, "ωB97M-V_charge_on_them_e": -0.35, "ωB97M-V_chemical_potential_less_that_with_no_outer_waters_kJ_per_mol": -68.4}, {"hydrogen_bonds_given_to_the_outer_waters": 0, "hydrogen_bonds_taken_from_them": 4, "ωB97M-V_charge_on_them_e": -0.33, "ωB97M-V_chemical_potential_less_that_with_no_outer_waters_kJ_per_mol": -70.5}]}, {"species": "[MnF₂(H₂O)₄]⁺", "spin": "quintet", "spins_tried": ["quintet"], "ωB97M-V_⟨S²⟩": 6.024, "coordination_number": 6, "shape": "octahedral", "opposite_each_other": ["F and F", "H₂O and H₂O", "H₂O and H₂O"], "bonds_to_the_centre": [{"donor": "F", "B3LYP-D4_lengths_Å": [1.792, 1.792], "ωB97M-V_bond_orders": [0.55, 0.55]}, {"donor": "H₂O", "B3LYP-D4_lengths_Å": [2.126, 2.128, 2.132, 2.133], "ωB97M-V_bond_orders": [0.22, 0.22, 0.21, 0.21]}], "ωB97M-V_charges_e": {"Mn": 1.77, "F, on average": -0.64, "H₂O, on average": 0.13}, "ωB97M-V_spin_on_the_centre": 3.79, "most_positive_proton": {"on": "O", "ωB97M-V_charge_e": 0.441, "B3LYP-D4_bond_length_Å": 0.972}, "ωB97M-V_levels_eV": {"highest filled": -11.036, "lowest empty": -1.265}, "ωB97M-V_dipole_D": 4.85, "ωB97M-V_SMD_solvation_energy_kJ_per_mol": -327.1, "B3LYP-D4_zero_point_energy_kJ_per_mol": 268.0, "symmetry_number": 8, "searched": {"relaxations by the learned potential": 264, "constitutions ranked by DFT": 13, "forms that DFT began to relax": 14}, "B3LYP-D4_harmonic_wavenumbers_cm⁻¹": "40i 44 95 101 110 111 127 139 148 157 158 182 216 228 340 345 348 406 432 436 448 563 586 604 614 630 684 1574 1579 1580 1581 3734 3737 3737 3740 3811 3811 3812 3812", "B3LYP-D4_atoms_Å": "Mn 0.000 0.000 0.000; F 1.531 0.896 -0.257; F -1.537 -0.884 0.260; O -0.514 1.332 1.578; O 0.978 -1.276 1.401; O 0.491 -1.316 -1.605; O -0.982 1.300 -1.366; H -1.106 0.969 2.258; H 0.232 1.729 2.059; H 1.928 -1.422 1.250; H 0.588 -2.159 1.516; H 1.440 -1.415 -1.795; H 0.137 -2.219 -1.540; H -0.412 1.729 -2.026; H -1.720 0.909 -1.864", "its_clusters_with_outer_waters": [{"hydrogen_bonds_given_to_the_outer_waters": 8, "hydrogen_bonds_taken_from_them": 3, "ωB97M-V_charge_on_them_e": 0.52, "B3LYP-D4_bonds_to_the_centre_Å": {"F": [1.791, 1.839], "H₂O": [2.045, 2.067, 2.18, 2.188]}, "ωB97M-V_chemical_potential_less_that_with_no_outer_waters_kJ_per_mol": -26.0}], "the_first_cluster's_B3LYP-D4_atoms_Å": "Mn 0.000 0.000 0.000; F 1.327 1.106 -0.631; F -1.322 -1.053 0.592; O -0.439 1.433 1.584; O 1.312 -0.990 1.253; O 0.503 -1.402 -1.604; O -1.350 0.913 -1.235; H -0.842 0.966 2.354; H 0.367 1.873 1.955; H 2.267 -1.042 0.958; H 1.018 -1.924 1.459; H 1.459 -1.384 -1.839; H 0.292 -2.338 -1.358; H -0.898 1.432 -1.952; H -1.976 0.267 -1.684; O -3.015 -0.780 -2.393; H -2.797 -0.878 -3.333; H -2.949 -1.696 -2.015; O 1.541 -0.048 3.933; H 1.537 -0.462 3.045; H 1.723 0.893 3.720; O 1.857 2.433 2.708; H 1.965 3.352 2.997; H 2.579 2.259 2.049; O -2.885 -3.256 -1.270; H -3.264 -3.961 -1.817; H -1.956 -3.538 -1.091; O -0.247 -3.863 -0.747; H -0.013 -3.828 0.215; H 0.137 -4.683 -1.092; O 3.209 -1.260 -2.206; H 3.422 -0.467 -2.725; H 3.559 -2.002 -2.725; O -1.169 -0.046 3.816; H -1.612 0.386 4.562; H -0.199 -0.040 4.034; O 0.402 -3.421 1.854; H -0.359 -3.231 2.471; H 1.006 -4.006 2.337; O -1.675 -2.723 3.408; H -1.541 -1.764 3.610; H -1.719 -3.161 4.272; O 0.277 2.299 -2.895; H 0.971 1.992 -2.280; H 0.476 1.862 -3.737; O 3.846 -1.033 0.455; H 3.758 -1.168 -0.519; H 4.411 -1.751 0.779; O 3.585 1.770 0.714; H 2.814 1.654 0.122; H 3.908 0.850 0.807"}], "run_times": ["a search by a learned potential (OrbMol-v2, with a cheap continuum), with single points and forces by B3LYP-D4 in C-PCM water in PySCF, 2 runs (15 to 17 atoms): 178 to 220 s each on 8 vCPUs (AMD EPYC).", "relaxation of the likeliest forms by B3LYP-D4 in C-PCM water, in PySCF, 5 runs (15 to 17 atoms): 211 to 739 s each on 8 vCPUs (AMD EPYC, Intel Xeon).", "a search by a learned potential (OrbMol-v2, with a cheap continuum and a closed-shell stand-in for the centre), with single points and forces by B3LYP-D4 in C-PCM water in PySCF, 2 runs (15 to 17 atoms): 141 to 259 s each on 8 vCPUs (Intel Xeon).", "a search by a learned potential (OrbMol-v2, with a cheap continuum), with single points by B3LYP-D4 in C-PCM water in PySCF (3 atoms): 18 s on 8 vCPUs (AMD EPYC).", "relaxation of the likeliest forms by B3LYP-D4 in C-PCM water, in PySCF (3 atoms): 17 s on 4 vCPUs (AMD EPYC).", "vibrations by B3LYP-D4 in C-PCM water, in PySCF (3 atoms): 5 s on 4 vCPUs (AMD EPYC).", "def2-TZVPD single points in PySCF, in four functionals in SMD water, and in ωB97M-V also in C-PCM and a vacuum, 6 runs (1 to 17 atoms): 8 to 503 s each on 4 vCPUs (AMD EPYC).", "vibrations by B3LYP-D4 in C-PCM water, in PySCF, 3 runs (15 to 17 atoms): 241 to 285 s each on 16 vCPUs (AMD EPYC).", "a search of outer waters by a learned potential (OrbMol-v2, with a cheap continuum), 5 runs (37 to 53 atoms): 409 to 930 s each on 32 vCPUs (AMD EPYC).", "relaxation with outer waters by B3LYP-D4 in C-PCM water, in PySCF, 5 runs (37 to 53 atoms): 219 to 1,285 s each on 16 vCPUs (AMD EPYC).", "vibrations with outer waters by B3LYP-D4 in C-PCM water, in PySCF, 9 runs (37 to 53 atoms): 590 to 3,670 s each on 32 vCPUs (AMD EPYC, Intel Xeon).", "def2-TZVPD single points in PySCF, in three functionals in SMD water, 2 runs (51 to 53 atoms): 1,217 to 1,514 s each on 16 vCPUs (AMD EPYC, Intel Xeon).", "single point by B3LYP-D4 in C-PCM water, in PySCF (1 atoms): 10 s on 4 vCPUs (AMD EPYC).", "def2-TZVPD single points in PySCF, in three functionals in SMD water, 3 runs (37 atoms): 510 to 528 s each on 8 vCPUs (AMD EPYC)."]}